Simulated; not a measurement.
{"formula": "TlAgTeO3", "space_group": "Iba2", "property": "Pockels effect", "method": {"name": "r²SCAN perturbation theory for χ⁽²⁾, the Raman tensors and the Born charges, and r²SCAN+rVV10 finite displacements for the vibrations at Γ, in a clamped cell at 0 K and at low optical frequency", "program": "The DFT code, with our own scripts for combining those by Veithen, Gonze and Ghosez's formula", "known_error": "In our tests on ten bulk crystals with gaps over 1.5 eV in r²SCAN, a main entry was typically 16% from the measured one and 0.6 to 1.3 times it, but three or four times off against films of AlN and GaN, and other entries were rougher."}, "notes": ["r is in Voigt's notation, with x, y and z along a, b and c. Symmetry gives the entries that aren't listed, and all change sign in the inverted crystal.", "Each largest value is over all polarisations of the light and directions of the field. The field's sense, which isn't given, is the one that makes r positive, and its parts' signs follow that.", "A field E changes the refractive index n by −n³rE/2.", "The tests that give the known error had no compound of Tl.", "The values leave out spin–orbit coupling.", "The remaining notes are on the crystal's structure and ground state.", "r²SCAN+rVV10 puts Cu's and Ag's filled d levels too high, so such a compound's gap is typically 0.8 to 1.5 eV too narrow, and can close.", "With spin–orbit coupling a gap in r²SCAN+rVV10 is usually too narrow, so it needn't be nearer the real one than the gap without."], "caution": "The crystal's structure or ground state is in some doubt; see the notes after the results.", "structure": {"cell": {"a": 11.119, "b": 14.885, "c": 5.036}, "sites": [["Tl", "8c", 0.1172, 0.0915, 0], ["Ag", "8c", 0.1138, 0.2385, 0.4719], ["Te", "8c", 0.133, 0.3961, 0.9539], ["O", "8c", 0.1082, 0.2721, -0.0046], ["O", "8c", 0.1532, 0.3941, 0.5825], ["O", "8c", 0.2019, 0.0995, 0.536]], "relaxed_in": "r²SCAN+rVV10", "starting_structure": "a calculated one from the Materials Project"}, "values": {"largest_r_pm_per_V": 1.94, "largest_n3r_pm_per_V": 24.5, "largest_n3r_over_the_permittivity_along_the_field_pm_per_V": 1.69, "of_the_largest_r": {"light_polarised": "at θ = 61° from z and φ = 90° from x", "field": "at θ = 52° from z and φ = 90° from x", "electrons_part_pm_per_V": 0.23, "ions_part_pm_per_V": 1.72, "clamped_permittivity_along_the_field": 14.6, "vibrations_that_give_most": [{"frequency_cm-1": 156, "part_pm_per_V": 0.87, "kinetic_energy": "78% on O and 15% on Te"}, {"frequency_cm-1": 112, "part_pm_per_V": -0.5, "kinetic_energy": "62% on Te, 18% on Ag and 17% on O"}]}, "r_pm_per_V": {"r13": -1.87, "r23": -1.87, "r42": -1.79, "r51": -1.35, "r33": 0.93}, "electrons_parts_pm_per_V": {"r13": -1.13, "r23": -0.28, "r42": -0.27, "r51": -1.08, "r33": 0.57}, "ions_parts_pm_per_V": {"r13": -0.74, "r23": -1.59, "r42": -1.52, "r51": -0.27, "r33": 0.36}, "refractive_indices_for_light_polarised": {"along a": 2.305, "along b": 2.322, "along c": 2.352}}, "ground_state": {"method": "r²SCAN+rVV10", "program": "dft", "energy_above_hull_meV_per_atom": 50, "magnetic_order": "none"}, "notes_on_the_results": {"notes": ["The electrons' response keeps r²SCAN's own gap, which is about 2.8 eV on its k-mesh, though a mesh can miss the band edges. The cell is clamped, as above its acoustic resonances, so the part that a piezoelectric strain adds is left out.", "An assumed error of 0.06 eV/Å² in the force constants could change the largest r by about 0.29 pm/V.", "The product n³r is largest for about the same light and field as r.", "The ratio of n³r to the clamped permittivity along the field is largest for about the same light and field as n³r. That permittivity is 14.5.", "The remaining notes are on the crystal's structure and ground state.", "The ground state's band edges weren't searched for again with spin–orbit coupling, so its gap with that may be too wide."]}, "run_times": {"this_property": ["r²SCAN DFPT Raman tensors and χ⁽²⁾ with their ground state (24 atoms, 24 k-points, 81-point k-mesh for the density and further k-points of its own for the field's response): 5.2 min on 16 vCPUs (Intel Xeon).", "r²SCAN+rVV10 finite-difference Γ-point phonons with their ground state (24 atoms, 40 k-points): 8.8 min on 16 vCPUs (Intel Xeon).", "r²SCAN DFPT permittivity and Born charges with their ground state (24 atoms, 40 k-points, further k-points of its own for the field's response): 74 s on 16 vCPUs (Intel Xeon).", "Together these used 4.1 vCPU-hours."]}}